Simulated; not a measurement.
{"formula": "Ca2Pd4GaAl3", "space_group": "P-4m2", "property": "Bader charges", "method": {"name": "r²SCAN, with Bader's analysis of the density", "program": "our DFT code", "known_error": "In our tests on over 100 crystals, our DFT code's and VASP's mean charges of an element differed by 0.01 e in the median, and by about 0.3 e at most, in perchlorates, where our DFT code's match a calculation with all the electrons."}, "notes": ["Sites are numbered by element in the order of the structure's list, and are given only where an element's atoms differ by 0.05 e or more.", "A Bader charge is not an oxidation state: in a salt it's usually smaller, and in an alloy it also counts how the atoms share the space.", "Our own script averages the atoms' charges, and gives any maximum of the density on a bond between two like atoms of a non-metal or metalloid to those atoms.", "Electrons between the atoms, as in an electride, count as an atom's unless the density has a maximum there."], "structure": {"cell": {"a": 4.385, "c": 9.826}, "sites": [["Ca", "2g", 0, 0.5, 0.2464], ["Pd", "1a", 0, 0, 0], ["Pd", "1b", 0.5, 0.5, 0], ["Pd", "2g", 0, 0.5, 0.6295], ["Ga", "1c", 0.5, 0.5, 0.5], ["Al", "1d", 0, 0, 0.5], ["Al", "2g", 0, 0.5, 0.8792]], "relaxed_in": "r²SCAN", "starting_structure": "a calculated one from the Alexandria database"}, "values": {"mean_charges_e": {"Ca": 1.44, "Pd": -1.91, "Ga": 0.17, "Al": 1.53}, "charges_of_unlike_sites_e": {"Pd1": -1.74, "Pd2": -1.74, "Pd3": -2.08, "Al1": 1.43, "Al2": 1.59}, "mean_basin_volumes_Å3": {"Ca": 14.0, "Pd": 28.6, "Ga": 17.3, "Al": 9.7}}, "ground_state": {"method": "r²SCAN", "program": "our DFT code", "energy_above_hull_meV_per_atom": 50, "magnetic_order": "none"}, "run_times": {"this_property": ["Our DFT code, r²SCAN single point with Bader charges (10 atoms, 486 k-points): 40 s on 4 vCPUs (AMD EPYC)."]}}